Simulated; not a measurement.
{"formula": "CoBO3", "space_group": "R-3c", "property": "point defect", "of": {"defect": "interstitial Co"}, "method": {"name": "DD-RSH-CAM supercell at one k-point, with the atoms held where r²SCAN left them after a search in PBEsol, and corrected for its size", "program": "VASP 6.6.1, with our DFT code for the band gap and the permittivities, and pydefect 0.10.1 for the correction"}, "notes": ["VASP then ran DD-RSH-CAM on five of the defect's structures and on the perfect cell, with the atoms held. Those are the states that were stable in r²SCAN or might become so, with any other spin that lay lowest in PBEsol but that neither of the two could hold, and the hybrid hasn't tested any other charge. The valence-band top is the perfect cell's highest level, moved by r²SCAN's step from its k-point to the true top, and the gap of 5.1 eV is DD-RSH-CAM's by our DFT code. DD-RSH-CAM's share of exact exchange falls from 100% at short range to 15% at long range, which is the inverse of the crystal's electronic permittivity, and is half way between at 0.3 Å. Where a band edge is made of d levels whose shell isn't full, DD-RSH-CAM's gap can be far too wide: by 1 to 3 eV in the monoxides from MnO to NiO (Liu et al., 2020, J. Phys.: Condens. Matter 32, 015502). In our tests it is 0.7 eV too wide in TiO₂, whose shell is empty, and in LiCoO₂, whose cobalt has no moment, it is 6.5 eV where HSE06 gives 4.2.", "The remaining notes are on the crystal's structure and ground state.", "The gap in r²SCAN is typically 20 to 30% too narrow, by our tests."], "caution": "Some of these results are doubtful; see the notes after them.", "structure": {"cell": {"a": 4.448, "c": 13.652}, "sites": [["Co", "6b", 0, 0, 0], ["B", "6a", 0, 0, 0.25], ["O", "18e", 0.3086, 0, 0.25]], "relaxed_in": "r²SCAN", "starting_structure": "a calculated one from the Open Quantum Materials Database"}, "values": {"stable_charges": null, "transition_levels": null}, "ground_state": {"method": "r²SCAN", "program": "our DFT code", "energy_above_hull_meV_per_atom": 42, "magnetic_order": "none"}, "notes_on_the_results": {"notes": ["Charges from +3 to −1 were calculated, in a supercell of 110 atoms whose images lie 9.5 Å apart. There, at one mean-value k-point, away from Γ, VASP relaxed 27 defect structures with PBEsol, and then, with r²SCAN, the best at each charge that the defect held. A relaxation stops, often at its first step in the second functional, once it is predicted to gain under 4 meV more in the first or 8 meV in the second, and that gain is counted. One that runs out of steps may have up to 50 meV left. The size correction (after Kumagai and Oba) uses a static permittivity of 8.8.", "Its levels in DD-RSH-CAM aren't settled, since not every run finished soundly.", "Counting from the valence-band top, the study from r²SCAN's energies, in HSE06's gap of 3.3 eV, has (+3/+2) at 0.56 eV; (+2/+1) at 1.78 eV; (+1/0) at 1.86 eV. That puts (+3/+2) 2.71 eV, (+2/+1) 1.49 eV and (+1/0) 1.41 eV below HSE06's conduction-band bottom.", "These further numbers aren't settled. DD-RSH-CAM has only a state at a charge of +3, and so no level.", "Only its likeliest places were calculated, so a lower one may have been missed. The host's Co may turn high-spin beside a defect, which wasn't sought, so lower states may have been missed."], "on_the_method": {"known_error": "This sort of defect wasn't checked systematically, but donors' levels deeper than 0.1 eV were 0.4 eV from measured ones on average, and anion vacancies' 0.2 eV."}}, "run_times": {"this_property": ["Our DFT code, r²SCAN DFPT permittivity and Born charges with their ground state (10 atoms, 320 k-points, further k-points of its own for the field's response): 21 s on 16 vCPUs (Intel Xeon).", "Our DFT code, RPA@r²SCAN dielectric matrix at one q-point with its ground state (10 atoms, 9 k-points, 700 empty bands, 150 eV screening cutoff): 9 s on 4 vCPUs (Intel Xeon).", "Our DFT code, DD-RSH-CAM single point (10 atoms, 200 k-points): 31 s on 16 vCPUs (Intel Xeon).", "Our DFT code, DD-RSH-CAM's screened stand-in single point with band energies (10 atoms, 200 k-points, bands at 2 k-points): 43 s on 16 vCPUs (Intel Xeon).", "Our DFT code, r²SCAN single point (10 atoms, 100 k-points): 5 s on 4 vCPUs (Intel Xeon).", "Our DFT code, HSE06 single point with band energies (10 atoms, 200 k-points, bands at 2 k-points): 50 s on 16 vCPUs (Intel Xeon).", "Our DFT code, r²SCAN single point with band energies (10 atoms, 245 k-points, bands at 4 k-points): 5 s on 4 vCPUs (Intel Xeon).", "Our DFT code, r²SCAN DFPT Γ-point phonons, permittivity and Born charges with their ground state (10 atoms, 320 k-points, further k-points of its own for the field's response): 26 s on 16 vCPUs (Intel Xeon).", "pydefect, finite-size charge corrections, 32 runs: 1 to 3 s each on 4 vCPUs, summing to 74 s.", "Its runs, timed or not, include those on the perfect crystal, and the semilocal search for the defect's structures."]}}